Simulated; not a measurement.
{"formula": "TcH3C2O2Cl2", "space_group": "P-1", "property": "magnetic ground state among collinear orders", "method": {"name": "r²SCAN+rVV10", "program": "dft", "known_error": "On insulators without a U in our tests, it told rightly whether a magnet has a net moment or is an antiferromagnet in 124 of 135, missed measured ordered moments by 0.4 μB on average, and gave an order to 9 of 22 that really have none. Its competing phases and elements may have used one too. Put on one zero, their energies agreed within 0.13 meV per atom in nine of ten, but about one magnetic run in fifty ended in another state."}, "notes": ["The moments are spins alone, and a site's is that within a sphere whose radius is about 0.4 of its atom's shortest bond. That holds only a third to three quarters of a 4d or 5d ion's spin.", "A label such as Cl1 counts that element's sites, in the structure's order.", "Without a U, the gap in r²SCAN+rVV10 of a compound with moments on an open d shell can be several times too narrow."], "caution": "Some of these results are doubtful; see the notes after them.", "values": {"magnetic_order": "antiferromagnetic", "kind_of_order_is_decided_in_this_method": true, "net_moment_μB_per_formula_unit": 0.0, "site_moments_μB": {"Tc": [0.79, -0.79], "Cl1": [0.06, -0.06], "Cl2": [0.04, -0.04]}, "list_of_orders": [{"order": "the ground state's order (spins opposed in all of the Tc–Tc pairs at 2.10 Å, all at 4.26 Å, none at 5.92 Å and all at 7.29 Å)", "energy_meV_per_magnetic_atom": -76}, {"order": "spins opposed in all of the Tc–Tc pairs at 2.10 Å, all at 4.26 Å, none at 5.92 Å and 2/3 at 7.29 Å", "energy_meV_per_magnetic_atom": -76}, {"order": "spins opposed in all of the Tc–Tc pairs at 2.10 Å, none at 4.26 Å, all at 5.92 Å and 1/3 at 7.29 Å", "energy_meV_per_magnetic_atom": -76}, {"order": "spins opposed in all of the Tc–Tc pairs at 2.10 Å, none at 4.26 Å, all at 5.92 Å and none at 7.29 Å", "energy_meV_per_magnetic_atom": -75}, {"order": "no moments", "energy_meV_per_magnetic_atom": 0}]}, "structure": {"cell": {"a": 6.096, "b": 6.379, "c": 8.077, "alpha": 111.21, "beta": 97, "gamma": 108.58}, "sites": [["Tc", "2i", 0.1638, 0.0239, 0.4586], ["H", "2i", 0.2379, 0.7792, -0.031], ["H", "2i", 0.5219, 0.7583, 0.9555], ["H", "2i", 0.3416, 0.6225, 0.0777], ["C", "2i", 0.2158, 0.432, 0.7895], ["C", "2i", 0.3398, 0.6641, 0.9578], ["O", "2i", 0.0068, 0.6922, 0.2401], ["O", "2i", 0.3324, 0.3535, 0.6783], ["Cl", "2i", 0.135, 0.2025, 0.2613], ["Cl", "2i", 0.355, 0.8554, 0.6101]], "relaxed_in": "r²SCAN+rVV10", "starting_structure": "a measured one from the Crystallography Open Database"}, "ground_state": {"method": "r²SCAN+rVV10", "program": "dft", "energy_above_hull_meV_per_atom": 75}, "notes_on_the_results": {"notes": ["By their coarse meshes of k-points, the list's energies can be several meV off.", "Spins are opposed in all of the Tc–Tc pairs at 2.15 Å. The spins form (2 −1 0) layers 1.2 to 1.8 Å apart, two up and two down.", "This is the lowest state found from 19 collinear starts. The list's distances and energies, per Tc, are from rougher runs with fewer k-points, on the structure relaxed from parallel spins. With the two compared states relaxed and with the full k-points, this state lies 91 meV per Tc below the state without moments. The list leaves out further states, from −74 up."]}}